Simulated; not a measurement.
{"formula": "AgGa8Al2", "space_group": "P4/mmm", "property": "optical response and colour of a metal", "method": {"name": "r²SCAN", "program": "dft", "known_error": "In our tests on 21 metals, its reflectance near 633 nm missed the measured one by 4 percentage points in the median, but by 19 to 28 in copper, TiN and AuAl₂, and in an earlier test by 38 in VN."}, "notes": ["The spectrum is that of independent particles, without local fields or spin–orbit coupling. The free electrons' damping isn't calculated, but taken as 0.1 eV. The transitions between bands are smeared by 0.1 eV, and their lifetimes, which would smooth peaks and dips, are left out.", "A reflectance is a flat surface's at normal incidence, and the colour is that of its mirror reflection in daylight. They and ε are means over polarisations. The film is free-standing and has that mean ε, and the sunlight is AM1.5G. The sphere is far smaller than the wavelength, and a value for a range is a mean over photon energy.", "The lowest plasmon is taken as the first energy at which ε₁ rises through zero with an ε₂ under 2, or under 5 if that zero is sharp. The strongest peak of energy loss can lie far higher. Over 8 eV ε₁ often grazes zero, so the plasmon can be many eV wide, and another zero could have counted. Its energy hasn't been tested against measurement."], "caution": "The crystal's structure or ground state is in some doubt; see the notes after the results.", "values": {"unscreened_plasma_energy_of_free_electrons_eV": 9.05, "least_unscreened_plasma_energy_over_polarisations_eV": 7.16, "polarisation_of_plasmon_and_onset": "across c", "lowest_plasmon_eV": 13.86, "interband_onset_eV": null, "reflectance_percent": {"450 nm": 90, "550 nm": 89, "633 nm": 89, "650 nm": 89}, "permittivity_at_633_nm": {"ε1": -55, "ε2": 29}, "interband_ε2": {"0.5 eV": 148, "0.75 eV": 106, "1 eV": 91, "1.25 eV": 81, "1.5 eV": 68, "2 eV": 27, "3 eV": 7.1, "5 eV": 1.4}, "plasmonic_quality_−ε1/ε2_at_633_nm": 1.9, "colour_CIELAB": {"L*": 96, "a*": 0, "b*": -1, "C*": 1}, "sunlight_absorbed_by_an_opaque_piece_percent": 12, "daylight_through_a_10_nm_film_percent": 8, "width_of_hyperbolic_range_eV": 0.0, "absorption_of_a_small_sphere_in_water_um2_per_um3": {"400 to 700 nm": 2.8, "700 to 1350 nm": 0.98}, "mean_interband_ε2_from_800_to_2500_nm": 95}, "structure": {"cell": {"a": 3.996, "c": 12.241}, "sites": [["Ag", "1a", 0, 0, 0], ["Ga", "2e", 0, 0.5, 0.5], ["Ga", "2h", 0.5, 0.5, 0.3184], ["Ga", "4i", 0, 0.5, 0.1544], ["Al", "2g", 0, 0, 0.3315]], "relaxed_in": "r²SCAN", "starting_structure": "a calculated one from the Alexandria database"}, "ground_state": {"method": "r²SCAN", "program": "dft", "energy_above_hull_meV_per_atom": 129, "magnetic_order": "none"}, "notes_on_the_results": {"notes": ["The free electrons' plasma energy is 9.05 eV (9.9 across c and 7.2 along c). The plasmon is given for light polarised across c, where the crystal conducts best. With the transitions between bands, the lowest plasmon lies at 13.86 eV, where that polarisation's ε₁ rises through zero and ε₂, with the free electrons' part, is 0.22.", "For light polarised across c, the ε₂ of the transitions between bands is already over 1 at 0.3 eV, the lowest energy that is looked at, so no onset is given. A clear window, in which it stays under 1 just above the plasmon, is looked for only where the plasmon lies under 5 eV.", "At 633 nm, depending on the polarisation, it reflects 91% across c and 86% along c, a contrast of 5 points.", "The absorption of a small sphere of it in water has no strong, clear peak between 0.5 and 5 eV, but rises to 35 μm² per μm³ by 5 eV. The sphere's plasmon needs ε₁ near −3.5 and a small ε₂.", "The remaining notes are on the crystal's structure and ground state.", "The crystal's relaxation moved far from the starting structure."]}, "run_times": {"this_property": ["r²SCAN single point with independent-particle optics (11 atoms, 324 k-points, 162-point k-mesh for the optics, 126 bands, k·p interpolation between the k-points): 3.7 min on 4 vCPUs (Intel Xeon)."]}}